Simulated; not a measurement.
{"formula": "KMgBi", "space_group": "P4/nmm", "property": "orbital make-up of the electronic states", "method": {"name": "r²SCAN+rVV10, with Löwdin's projections of the states", "program": "our DFT code", "known_error": "In our tests on 61 crystals, our DFT code and VASP agreed within 0.05 eV on a centre and 1 point on a share nine times in ten, but another choice of orbitals often changes a share by 10 to 60% of itself, and typically moves a centre by 0.1 eV, or by 0.3 for an early metal's d and 0.7 for a metal's p."}, "notes": ["Our DFT code projects the states on free atoms' orbitals, made orthogonal by Löwdin's method, and our own script averages over energy, so counts and shares are approximate.", "A shell's centre is the mean energy of the middle 80% of its filled states, over all its element's atoms, and its marks are the means around their 10% and 90% points. Its count includes its share of the bonds, so a formally empty shell has one too.", "Energies are from the valence-band top, and states are counted down to −17 eV. A shell may have gaps between its marks, so its centre is a mean and needn't be a level. Weight in a distant band can pull a mark far out, and the centre too.", "The shares of the highest filled and the lowest empty state are means over any states that are degenerate with them. Those within 0.3 eV can differ, since a flatter band nearby can outweigh that state.", "These states are calculated without spin–orbit coupling, which would split Bi 6p, and could mix or swap the make-up of the band edges.", "The remaining notes are on the crystal's structure and ground state.", "The ground state's two gaps alone don't show whether spin–orbit coupling has inverted the bands.", "Without spin–orbit coupling, the gap in r²SCAN+rVV10 of a compound of Pb, Bi or Po can be far wider than the real one, as it is in PbTe and Bi₂Te₃.", "With spin–orbit coupling a gap in r²SCAN+rVV10 is usually too narrow, unless the bands are inverted, so it needn't be nearer the real one than the gap without."], "caution": "Some of these results are doubtful; see the notes after them.", "values": {"filled_shells": {"K 3p": {"electrons_per_atom": 6.0, "centre_eV": -14.78, "lower_mark_eV": -14.8, "upper_mark_eV": -14.7}, "Bi 6s": {"electrons_per_atom": 1.8, "centre_eV": -10.12, "lower_mark_eV": -10.4, "upper_mark_eV": -8.7}, "Bi 6p": {"electrons_per_atom": 4.8, "centre_eV": -1.53, "lower_mark_eV": -3.3, "upper_mark_eV": -0.5}}, "shares_within_0.3_eV_of_the_valence_band_top_percent": {"Bi 6p": 95, "the rest": 4}, "shares_within_0.3_eV_of_the_conduction_band_bottom_percent": {"Bi 6s": 27, "Bi 6p": 12, "the rest": 62}, "shares_of_the_highest_filled_state_percent": {"Bi 6p": 98, "the rest": 2}, "shares_of_the_lowest_empty_state_percent": {"Bi 6s": 30, "Bi 6p": 3, "the rest": 67}}, "structure": {"origin_choice": 2, "cell": {"a": 4.871, "c": 8.343}, "sites": [["K", "2c", 0.25, 0.25, 0.3505], ["Mg", "2a", 0.75, 0.25, 0], ["Bi", "2c", 0.25, 0.25, 0.7933]], "relaxed_in": "r²SCAN+rVV10", "starting_structure": "a calculated one from the Materials Project"}, "ground_state": {"method": "r²SCAN+rVV10", "program": "our DFT code", "energy_above_hull_meV_per_atom": 0, "magnetic_order": "none"}, "notes_on_the_results": {"notes": ["The highest energy at which K 3p holds most of the states is −14.68 eV, and the next band begins 4.00 eV above that.", "At the conduction-band bottom the band is so light that few k-points lie near it, so the shares within 0.3 eV of it may be off by 10 points.", "The rest of the states lies in shells that aren't named, such as most elements' outer s, or in no orbital, as between the atoms. At the conduction-band bottom it is so large that the named shells are a poor description. Most metals' empty p shells aren't projected on, so their neighbours' counts and shares take in part of that weight."]}, "run_times": {"this_property": ["Our DFT code, r²SCAN+rVV10 single point with density of states (6 atoms, 144 k-points, 1,008-point k-mesh for the density of states): 9 s on 16 vCPUs (AMD EPYC)."]}}